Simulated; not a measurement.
{"formula": "SrTa4O11", "space_group": "P6_322", "property": "effective masses", "method": {"name": "r²SCAN without spin–orbit coupling or phonons, as the bare bands' conductivity masses, averaged over each edge's carriers at 300 K", "program": "The DFT code and BoltzTraP2 26.3.1"}, "notes": ["A carrier's mass is the harmonic mean over directions.", "The distance to the next band is the least at one k-point, among the states within 0.1 eV of the edge.", "Spin–orbit coupling on its heavy atoms can change the masses markedly.", "Coordinates of k are in the reciprocal axes of the conventional cell.", "The remaining notes are on the crystal's structure and ground state.", "In a wide-gap oxide of Ti, V, Nb, Ta, Mo or W, the gap in r²SCAN is typically 0 to 15% below the measured edge of absorption, by our tests.", "With spin–orbit coupling a gap in r²SCAN is usually too narrow, so it needn't be nearer the real one than the gap without."], "caution": "Some of these results are doubtful; see the notes after them.", "values": {"electron_mass_mₑ": 2.8, "electron_masses_by_direction_mₑ": {"in the ab plane": 9.9, "along c": 1.2}, "electron_density_of_states_mass_mₑ": 9.4, "effective_density_of_conduction_states_at_300_K_per_cm3": 7.2e+20, "conduction_bottom_at": "near k = (0.32, 0.32, 0.18)", "distance_to_the_next_conduction_band_eV": 0.0, "hole_mass_mₑ": 3.9, "hole_masses_by_direction_mₑ": {"in the ab plane": 3.1, "along c": 8.7}, "hole_density_of_states_mass_mₑ": 4.4, "effective_density_of_valence_states_at_300_K_per_cm3": 2.3e+20, "valence_top_at": "near k = (0, 0, 0.42)", "distance_to_the_next_valence_band_eV": 0.0}, "structure": {"cell": {"a": 6.263, "c": 12.356}, "sites": [["Sr", "2c", "1/3", "2/3", 0.25], ["Ta", "2d", "1/3", "2/3", 0.75], ["Ta", "6g", 0.6433, 0, 0], ["O", "4f", "1/3", "2/3", 0.0342], ["O", "6g", 0.2448, 0, 0], ["O", "12i", 0.0624, 0.4343, 0.6542]], "relaxed_in": "r²SCAN", "starting_structure": "a measured one from the Crystallography Open Database"}, "ground_state": {"method": "r²SCAN", "program": "dft", "energy_above_hull_meV_per_atom": 0, "magnetic_order": "none"}, "notes_on_the_results": {"notes": ["A check of the slopes at some points suggests that the interpolation makes the electrons about 8% too heavy."], "on_the_method": {"known_error": "We have no test on bands as narrow as its holes', whose masses depend strongly on the functional, and whose real carriers often hop as small polarons, while in our tests the electrons' masses of 12 semiconductors were 8% off HSE06's."}}, "run_times": {"this_property": ["r²SCAN single point with band energies, 6 runs (32 atoms, 32 k-points): from 15 s (bands at 24 k-points) to 2.2 min (bands at 320 k-points) on 16 vCPUs (AMD EPYC), summing to 8.2 min.", "r²SCAN single point with band energies (32 atoms, 32 k-points, bands at 2 k-points): 26 s on 4 vCPUs (AMD EPYC).", "BoltzTraP2, band interpolation and Boltzmann transport (32 atoms, 14 bands, 604 irreducible k-points): 29 s on 4 vCPUs (AMD EPYC).", "Together these used 2.3 vCPU-hours."]}}